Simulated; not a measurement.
{"formula": "Ba2PmPaAs4", "space_group": "P2/m", "property": "refractive index and optical absorption", "method": {"name": "r²SCAN+rVV10 by independent particles, moved to HSE06's gap, without excitons, local fields, phonons or spin–orbit coupling", "program": "our DFT code", "known_error": "We have no test with 4f electrons held in the core, and in our tests on 54 other crystals with direct gaps over 1.2 eV, it missed the refractive index measured below the gap by 3% on average."}, "notes": ["The remaining notes are on the crystal's structure and ground state.", "Few compounds of Pa have been made, so a missing competing phase is likelier than usual.", "Pm is calculated as trivalent, with its 4f electrons held in the core, so their moment and levels are left out. Its PAW file is pslibrary's, regenerated with an added f projector that was set by agreement with VASP.", "Spin–orbit coupling, which is left out, splits the 5f bands of protactinium, and may change the band gap markedly."], "caution": "Some of these results are doubtful; see the notes after them.", "structure": {"cell": {"a": 7.479, "b": 4.355, "c": 7.861, "beta": 108.57}, "sites": [["Ba", "1a", 0, 0, 0], ["Ba", "1e", 0.5, 0.5, 0], ["Pm", "1f", 0, 0.5, 0.5], ["Pa", "1g", 0.5, 0, 0.5], ["As", "2m", 0.252, 0, 0.7099], ["As", "2n", 0.2762, 0.5, 0.2946]], "relaxed_in": "r²SCAN+rVV10", "starting_structure": "a calculated one from the Alexandria database"}, "values": {"refractive_index_at_long_wavelengths": 3.63, "electronic_permittivity": 13.2, "refractive_index_at_589_nm": 3.39, "refractive_index_at_589_nm_by_polarisation": {"at 29° from a": 3.39, "at 47° from c": 3.26, "along b": 3.53}, "birefringence_at_long_wavelengths": 0.233, "birefringence_at_589_nm": 0.267, "abbe_number": null, "onset_of_direct_absorption_at_1_per_μm_eV": 0.64, "onset_above_band_gap_eV": 0.25, "onset_of_direct_absorption_at_10_per_μm_eV": 1.24, "direct_absorption_at_589_nm_per_μm": 36, "efficiency_of_an_ideal_solar_cell_0.5_μm_thick_by_direct_absorption_percent": 8.4}, "ground_state": {"method": "r²SCAN+rVV10", "program": "our DFT code", "energy_above_hull_meV_per_atom": 5, "magnetic_order_without_4f_moments": "none"}, "notes_on_the_results": {"notes": ["Every transition is moved up by 0.14 eV, which makes the least direct gap 0.51 eV, as in HSE06. The band gap in HSE06 is 0.39 eV, and without phonons nothing is absorbed between the two.", "The transition across r²SCAN+rVV10's least direct gap, at Γ, is weak: its Kane energy 2|p|²/m is 0.30 eV, as a mean over polarisations. The first transition at that point whose mean Kane energy is 1 eV or more lies 0.68 eV higher.", "Some polarisation reaches 1 per μm at 0.54 eV, and at 1.06 eV all of them do, a spread of 0.53 eV. The first polarisation lies along b and the last at 33° from a, 90° apart.", "Up to 8 eV, the mean ε₂, smoothed by 0.1 eV, has peaks of 11 at 2.1 eV and 9.4 at 5.8 eV.", "Light of 589 nm lies above the direct gap, so the index there is the real part of a complex one, which we haven't tested and which can change fast with the wavelength. The mean index doesn't rise from 656 nm to 486, where it is 3.57 and 2.92, so it has no Abbe number.", "Sunlight (AM1.5G) offers 67.0 mA/cm² above the band gap of 0.39 eV, of which a film 500 nm thick on a mirror, with no reflection at its front, absorbs 61.5 by direct transitions. With only the radiative loss of a perfect absorber with that gap, a film's efficiency would be 8.4%.", "With Pa, spin–orbit coupling could lower the edge by anything from almost nothing to about 1.2 eV, and no value from this spectrum is corrected for that. If p, d or f levels of Pa form a band edge, spin–orbit coupling mixes them, which can brighten a weak or forbidden transition, though not one that parity forbids, and can shrink the spread between polarisations. The 4f electrons of Pm are held in the core, so every transition from or to them is missing, and the real crystal can absorb light below these onsets. r²SCAN+rVV10 misplaces the f levels of Pa, so the transitions from or to them are unreliable.", "Spin–orbit coupling, which is left out, may take much of so narrow a gap or invert it, which would make this spectrum's edge false.", "The onsets share the error of HSE06's gap. We have no test on a narrow gap among heavy atoms with 4f electrons in the core, and in our tests on 56 compounds of Tl, Pb or Bi, HSE06 without spin–orbit coupling missed the measured gap by 0.5 eV on average, and was usually too wide.", "The remaining notes are on the crystal's structure and ground state.", "A further run in VASP shows that spin–orbit coupling may open, close or invert a gap in the ground state.", "In r²SCAN+rVV10, a gap as narrow as this crystal's is often half the real one, or less."]}, "run_times": {"this_property": ["Our DFT code, HSE06 single point with band energies, 2 runs (8 atoms, 72 k-points): 81 s (bands at 1 k-point) and 2.0 min (bands at 5 k-points) on 16 vCPUs (AMD EPYC).", "Our DFT code, r²SCAN+rVV10 single point with independent-particle optics (8 atoms, 140 k-points, 70-point k-mesh for the optics, 122 bands, k·p interpolation between the k-points): 1.9 min on 4 vCPUs (Intel Xeon).", "Our DFT code, r²SCAN+rVV10 single point with independent-particle optics (8 atoms, 140 k-points, 1 k-point for the optics, 39 empty bands): 78 s on 4 vCPUs (Intel Xeon).", "Together these used 66 vCPU-minutes."]}}